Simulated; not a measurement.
{"formula": "SrYTe2", "space_group": "P4/mmm", "property": "relaxed structure and formation energy", "method": {"name": "r²SCAN+rVV10", "program": "dft"}, "notes": ["A learned potential took the relaxation's first steps, and DFT finished it. No distortion of lower symmetry was looked for, except any that an order of spins or orbitals brings, so the crystal may be unstable against one.", "The values with spin–orbit coupling rest on a further run, with no atom moved. All the others leave it out.", "The hull is built from a list of measured and predicted phases of these elements, in the same method. Most of those were relaxed by a learned potential and then loosely by DFT, which in a few left the potential's cell as it was.", "In our tests the cohesive energies of 22 transition metals missed by 0.4 eV per atom on average, and a compound carries its elements' errors in proportion.", "The states at the Fermi level are averaged over about 0.1 eV.", "A label such as Te1 counts that element's sites, in the structure's order.", "The formation energy is relative to fcc Sr (ferromagnetic in r²SCAN+rVV10, unlike the real metal; the moments lower that metal by about 8 meV per Sr atom), hcp Y (ferromagnetic in r²SCAN+rVV10, unlike the real metal; the moments lower that metal by about 40 meV per Y atom) and trigonal Te.", "Our list of phases has no other structure of this formula, so none was compared."], "values": {"formation_energy_eV_per_atom": -1.721, "energy_above_hull_meV_per_atom": 88, "cohesive_energy_eV_per_atom": 4.54, "band_gap_eV": 0.0, "states_at_fermi_level_per_eV_per_atom": 0.36, "unenhanced_sommerfeld_coefficient_mJ_per_K2_per_mol_of_atoms": 0.84, "density_g_per_cm3": 5.56, "volume_Å3_per_atom": 32.22, "magnetic_order": "none", "formation_energy_with_spin_orbit_eV_per_atom": -1.712, "band_gap_with_spin_orbit_eV": 0.0, "states_at_fermi_level_with_spin_orbit_per_eV_per_atom": 0.36, "dimensions_of_bonding": 3, "is_polar": false, "nearest_neighbours_Å": {"Sr–Te": 3.18, "Y–Te": 3.18}, "neighbours": {"Sr": "6 Te at 3.18 Å [SrTe₆ octahedron]", "Y": "6 Te at 3.18 Å [YTe₆ octahedron]", "Te1": "2 Sr at 3.18 Å and 4 Y at 3.18 Å", "Te2": "2 Y at 3.18 Å and 4 Sr at 3.18 Å"}, "lowest_mixture_of_other_formulas": [{"formula": "SrTe", "space_group": "Fm-3m", "share_of_atoms": 0.5, "formation_energy_eV_per_atom": -2.04, "structure_is_from": "the Materials Project"}, {"formula": "YTe", "space_group": "P6_3/mmc", "share_of_atoms": 0.5, "formation_energy_eV_per_atom": -1.578, "structure_is_by_analogy": true}], "energy_above_that_mixture_meV_per_atom": 88}, "structure": {"cell": {"a": 4.501, "c": 6.362}, "sites": [["Sr", "1a", 0, 0, 0], ["Y", "1d", 0.5, 0.5, 0.5], ["Te", "1b", 0, 0, 0.5], ["Te", "1c", 0.5, 0.5, 0]], "relaxed_in": "r²SCAN+rVV10", "before_relaxation": {"source": "a calculated one from the Alexandria database", "space_group": "P4/mmm", "cell": {"a": 4.531, "c": 6.404}, "sites": [["Sr", "1a", 0, 0, 0], ["Y", "1d", 0.5, 0.5, 0.5], ["Te", "1b", 0, 0, 0.5], ["Te", "1c", 0.5, 0.5, 0]]}}, "notes_on_the_results": {"notes": ["Through its 6 Te, Sr shares edges with 4 Sr and 8 Y, and corners with 6 Sr (Sr–Te–Sr 180°). Through its 6 Te, Y shares edges with 8 Sr and 4 Y, and corners with 6 Y (Y–Te–Y 180°).", "The YTe in the mixture lies 35 meV per atom below a measured form, which is in space group Fm-3m (COD 9008769).", "No lower state came from starting with parallel or opposed spins."], "on_the_method": {"known_error": "On compounds with a large volume per atom in our tests, it missed measured formation enthalpies by 0.06 eV per atom and volumes by 1.7% on average. Its competing phases and elements may have used any of our builds. Put on one zero, their energies agreed within 0.13 meV per atom in nine of ten, but about one magnetic run in fifty ended in another state."}}, "run_times": {"relaxation_and_ground_state": ["The learned potential PET-MAD, first guess at the structure, which DFT may not use (4 atoms): 6 s on 4 vCPUs (Intel Xeon).", "r²SCAN+rVV10 single point, 9 runs: from 6 s (4 atoms, 256 k-points, light settings) to 20 s (8 atoms, 128 k-points, spin-polarised, light settings) on 4 vCPUs, summing to 1.7 min.", "r²SCAN+rVV10 relaxation (4 atoms, 256 k-points, 5 steps): 12 s on 4 vCPUs (Intel Xeon).", "r²SCAN+rVV10 relaxation (4 atoms, 1,694 k-points, 4 steps): 8 s on 16 vCPUs (AMD EPYC).", "r²SCAN+rVV10 single point with band energies (4 atoms, 360 k-points, bands at 186 k-points): 9 s on 4 vCPUs (AMD EPYC).", "r²SCAN+rVV10 single point with density of states (4 atoms, 1,521 k-points): 8 s on 16 vCPUs (Intel Xeon).", "r²SCAN+rVV10+SOC single point with density of states (4 atoms, 1,521 k-points): 16 s on 16 vCPUs (Intel Xeon).", "Together these used 17 vCPU-minutes."]}}